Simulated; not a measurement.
{"formula": "PtAuSb", "space_group": "C2/m", "property": "plasma frequency and Fermi velocity", "method": {"name": "r²SCAN", "program": "The DFT code and BoltzTraP2 26.3.1", "known_error": "In our tests on 28 metals, its plasma frequencies missed the measured ones by 13% in the median and were mostly too high, most of all in the magnets Fe and FeSn, at 1.7 and 2.6 times the measured."}, "notes": ["BoltzTraP2 interpolated the bands from 1334 irreducible k-points. The sums over the Fermi surface are at 300 K, without spin–orbit coupling. The plasma frequency is Drude's, unscreened. All electrons are taken to have one mean free path λ, which isn't calculated. Correlations that make electrons heavier are left out."], "structure": {"cell": {"a": 11.326, "b": 3.86, "c": 5.809, "beta": 108.18}, "sites": [["Pt", "4i", 0.2412, 0, 0.3074], ["Au", "4i", 0.4432, 0, 0.734], ["Sb", "4i", 0.1333, 0, 0.828]], "relaxed_in": "r²SCAN", "starting_structure": "a calculated one from the Alexandria database"}, "values": {"plasma_frequency_eV": 5.33, "rms_fermi_velocity_1e5_m_per_s": 8.5, "resistivity_times_mean_free_path_1e-16_ohm_m2": 15.4, "lowest_plasma_frequency_eV": 4.55, "highest_plasma_frequency_eV": 6.11, "resistivity_times_mean_free_path_along_best_axis_1e-16_ohm_m2": 12.1, "resistivity_times_mean_free_path_along_worst_axis_1e-16_ohm_m2": 20.8}, "ground_state": {"method": "r²SCAN", "program": "dft", "energy_above_hull_meV_per_atom": 112, "magnetic_order": "none"}, "notes_on_the_results": {"notes": ["The plasma frequency is 6.11 eV along b, 5.23 at 15° from a and 4.55 at 15° from the normal to the ab plane, with a root mean square of 5.33. On their own k-mesh, these sums have 0.30 states per eV and atom at the Fermi level.", "The resistivity times λ is 12.1 × 10⁻¹⁶ Ω m² along b, 15.7 at 20° from a and 20.8 at 20° from the normal to the ab plane, with a harmonic mean of 15.4."]}, "run_times": {"this_property": ["r²SCAN single point with band energies (6 atoms, 360 k-points, bands at 180 k-points): 21 s on 4 vCPUs (AMD EPYC).", "r²SCAN single point with band energies, 4 runs (6 atoms, 360 k-points): from 11 s (bands at 320 k-points) to 19 s (bands at 1,334 k-points) on 16 vCPUs, summing to 61 s.", "BoltzTraP2, band interpolation and Boltzmann transport, 3 runs (6 atoms, 4 bands): from 10 s (180 irreducible k-points) to 15 s (1,334 irreducible k-points) on 4 vCPUs (Intel Xeon), summing to 37 s.", "Together these used 20 vCPU-minutes."]}}